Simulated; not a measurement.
{"material": "I4/mcm V₅Si₃(110) on P6₃22 Ni₃N(0001)", "family": "joints between two conductors", "design": {"substrate": "Ni3N", "film": "V5Si3", "fit": 1}, "method": "One abrupt interface between two stoichiometric slabs in vacuum, at 0 K, with the film strained to the substrate. Indices are on the axes of each space group's standard setting. Each crystal was relaxed beforehand in r²SCAN+rVV10 in VASP. The learned potential PET-MAD ranked its faces and endings, and with D3 chose the arrangement, and but for magnetic metals and some other magnets set the film's thinning and inner displacements and each slab's far face, which DFT holds as they are. r²SCAN+rVV10 in our DFT code (PAW, 480 eV, dipole correction) relaxed up to 6 Å on each side of the interface, and the same atoms of each slab alone, for up to three pairs of endings. The values are those of the pair with the highest work of separation less the cost of its two cuts, which is the potential's less what the bare slabs gain in DFT.", "check_against_measurements": {"summary": "The works were compared with published values for 30 pairs. The 6 pairs of solid elements, whose values rest on estimated surface energies, were 0.27 J/m² off (root mean square), but the 24 of a metal on a carbide, nitride or boride, mostly measured as liquid drops and then raised by 28% (the median by which the solid metals' calculated surface energies exceed their liquids' measured surface tensions), were 1.3 J/m² too high on average, and their differences hardly beat predicting none (1.15 against 1.26 J/m²). The work functions of 41 faces, nearly all of elements, were 0.31 eV off, and 0.11 eV too low on average. Works between other compounds, and the distance, are unchecked. About a fifth of the library was added after this comparison: most of its magnets, ordered alloys and semimetals, every crystal of over 24 atoms, and those with Pr, Nd or a noble gas.", "properties": {"work of separation": {"bar": "missed, with an error in a change of 1.18 J/m², against a bar of 0.45 and 1.44 for predicting no change", "least_change_taken_as_resolved": "1.45 J/m²"}, "contact potential": {"bar": "missed, with an error in a change of 0.41 eV, against a bar of 0.30 and 0.82 for predicting no change", "least_change_taken_as_resolved": "0.45 eV"}}}, "warnings": ["Nothing tests how far the two crystals would react in time, or whether this interface could be grown. Other faces, endings or oxygen contents can give very different values."], "caution": "Some of these results are doubtful; see the notes after them.", "substrate": {"formula": "Ni3N", "space_group": "P6_322", "lattice_lengths_A": [4.57, 4.57, 4.228], "face": "(0001)", "cells_in_the_ending": 1, "outer_planes_before_relaxing": "N, Ni₃ at 1.1 Å, N at 2.1 Å", "on_the_relaxed_bare_face": "each element's outermost atom lies at a depth of 0.0 Å for N and 0.9 Å for Ni", "bare_work_function_eV": 5.63}, "film": {"formula": "V5Si3", "space_group": "I4/mcm", "lattice_lengths_A": [9.34, 9.34, 4.69], "face": "(110)", "cells_in_the_ending": 1, "outer_planes_before_relaxing": "V₂Si, V₂ at 1.0 Å, V₂Si₂ at 2.3 Å", "on_the_relaxed_bare_face": "each element's outermost atom lies at a depth of 0.0 Å for Si and 0.1 Å for V", "note": "The lattice lengths are the unstrained crystal's, and the bare levels the strained film's.", "bare_work_function_eV": 4.28}, "fit": "3 cells of V₅Si₃(110) on 5 of Ni₃N(0001), with [001] along [11-20], in 90.4 Å² and 216 atoms; the film is strained by −0.1% and −2.6% in the plane and +0.9% along its normal", "values": {"work_of_separation_J_per_m2": 5.39, "shortest_distance_across_A": 1.86, "contact_potential_eV": -1.35}, "standard_errors": {}, "definitions": {"work_of_separation_J_per_m2": "The energy to part the interface into two relaxed slabs, with the film still strained.", "shortest_distance_across_A": "The shortest distance between an atom of the substrate and one of the film.", "contact_potential_eV": "The film's work function less the substrate's, on the bare faces that join."}, "search": ["the learned potential PET-MAD, with D3's dispersion, relaxed 64 placings of 6 pairs of endings, and has a work of separation of 5.76 J/m² for this one", "Ni₃N ends, before relaxing and in one cell of its face, in N, Ni₃ at 1.1 Å, N at 2.1 Å", "V₅Si₃ ends, before relaxing and in one cell of its face, in V₂Si, V₂ at 1.0 Å, V₂Si₂ at 2.3 Å"], "other_endings": ["in the same DFT with Ni₃N ending in Ni₃, N at 1.1 Å, Ni₃ at 2.1 Å, which ranks 0.33 J/m² behind: contact potential −0.90 eV and work of separation 5.06 J/m², with a bare work function of 5.18 eV for Ni₃N and V–N nearest across (its joined cell's furthest atom, of N, moved 1.07 Å; less sure, for a rearranged bare slab)", "in the same DFT with Ni₃N ending in Ni₃, N at 1.1 Å, Ni₃ at 2.1 Å and V₅Si₃ ending in Si, V₂Si at 1.0 Å, V₂ at 2.0 Å (the cut goes through a plane of Si₂, and leaves it partly filled, with Si), which ranks 0.67 J/m² behind: contact potential −0.33 eV and work of separation 4.78 J/m², with a bare work function of 5.18 eV for Ni₃N, a bare work function of 4.85 eV for V₅Si₃ and Si–Ni nearest across (its joined cell's furthest atom, of Ni, moved 1.20 Å; less sure, for a rearranged bare slab and the start of a reaction or of mixing)"], "bonding": "shortest distance across 1.86 Å (V–N, the film's atom first); contacts within 1.17 times their covalent radii and 0.7 Å of both atoms' shortest: V–N 16.6 per nm² at 1.86–2.20 Å, Si–N 1.1 per nm² at 1.92 Å, Si–Ni 10.0 per nm² at 2.33–2.54 Å, V–Ni 15.5 per nm² at 2.41–3.11 Å", "structure": {"cell_A": [[4.57, 0.0, 0.0], [-2.285, 19.79, 0.0], [0.0, 0.0, 38.4]], "symbols": "Ni Ni Ni N Ni Ni Ni N Ni Ni Ni N Ni Ni Ni N Ni Ni Ni N Ni Ni Ni N Ni Ni Ni N Ni Ni Ni N Ni Ni Ni N Ni Ni Ni N Ni Ni Ni N Ni Ni Ni N Ni Ni Ni N Ni Ni Ni N Ni Ni Ni N Ni Ni Ni N Ni Ni Ni N Ni Ni Ni N Ni Ni Ni N Ni Ni Ni N Ni Ni Ni N Ni Ni Ni N Ni Ni Ni N Ni Ni Ni N Ni Ni Ni N Ni Ni Ni N Ni Ni Ni N Ni Ni Ni N Ni Ni Ni N Ni Ni Ni N Si Si V V Si V V V V Si Si V V Si V V Si Si V V Si V V V V Si Si V V Si V V Si Si V V Si V V V V Si Si V V Si V V Si Si V V Si V V V V Si Si V V Si V V Si Si V V Si V V V V Si Si V V Si V V Si Si V V Si V V V V Si Si V V Si V V", "substrate_atoms": 120, "positions_from_the_learned_potential_A": [[0.81, 19.73, 6.92], [3.07, 2.71, 6.91], [0.69, 1.3, 6.91], [2.28, 1.32, 7.74], [3.81, 1.3, 8.93], [1.54, 2.65, 8.93], [1.51, 0.01, 8.93], [-0.0, 2.64, 9.97], [3.07, 0.0, 11.02], [3.03, 2.66, 11.02], [0.75, 1.3, 11.02], [2.29, 1.32, 12.07], [3.82, 1.27, 13.12], [1.53, 2.65, 13.11], [-0.76, 19.77, 13.14], [-0.01, 2.62, 14.16], [0.81, 19.69, 15.33], [3.01, 2.62, 15.19], [0.71, 1.24, 15.2], [2.25, 1.24, 16.23], [3.74, 1.39, 17.35], [1.47, 2.58, 17.22], [1.38, 0.0, 17.44], [-0.0, 2.91, 18.4], [0.81, 3.9, 6.92], [0.78, 6.67, 6.91], [2.97, 5.26, 6.91], [-0.0, 5.28, 7.74], [1.52, 5.26, 8.93], [-0.75, 6.6, 8.93], [3.79, 3.96, 8.93], [2.28, 6.6, 9.97], [0.79, 3.96, 11.02], [0.75, 6.62, 11.02], [3.03, 5.25, 11.02], [0.0, 5.28, 12.07], [1.55, 5.27, 13.1], [-0.73, 6.64, 13.1], [3.77, 3.95, 13.11], [2.3, 6.63, 14.14], [0.81, 3.97, 15.15], [0.79, 6.67, 15.21], [3.07, 5.3, 15.18], [0.05, 5.33, 16.2], [1.62, 5.18, 17.22], [-0.65, 6.63, 17.36], [3.79, 4.0, 17.12], [1.9, 4.74, 19.03], [3.1, 7.86, 6.92], [3.07, 10.63, 6.91], [0.69, 9.22, 6.91], [2.28, 9.24, 7.74], [-0.76, 9.22, 8.93], [1.54, 10.56, 8.93], [1.51, 7.92, 8.93], [-0.0, 10.56, 9.97], [3.07, 7.92, 11.02], [3.03, 10.58, 11.02], [0.75, 9.21, 11.02], [2.29, 9.24, 12.07], [-0.75, 9.22, 13.12], [1.53, 10.58, 13.13], [1.48, 7.94, 13.12], [-0.02, 10.56, 14.17], [3.08, 7.92, 15.23], [3.03, 10.58, 15.24], [0.71, 9.24, 15.26], [2.26, 9.24, 16.25], [-0.84, 9.25, 17.42], [1.53, 10.57, 17.34], [1.54, 7.88, 17.34], [-0.07, 10.57, 18.61], [0.81, 11.82, 6.92], [0.78, 14.58, 6.91], [2.97, 13.18, 6.91], [-0.0, 13.19, 7.74], [1.52, 13.18, 8.93], [-0.75, 14.52, 8.93], [-0.78, 11.88, 8.93], [2.28, 14.51, 9.97], [0.79, 11.87, 11.02], [0.75, 14.54, 11.02], [3.03, 13.17, 11.02], [0.0, 13.19, 12.07], [1.53, 13.17, 13.12], [-0.75, 14.53, 13.13], [-0.8, 11.88, 13.13], [2.29, 14.52, 14.17], [0.75, 11.87, 15.23], [0.75, 14.52, 15.22], [2.98, 13.17, 15.26], [-0.04, 13.2, 16.24], [1.42, 13.18, 17.41], [-0.76, 14.57, 17.3], [-0.77, 11.9, 17.36], [2.19, 11.88, 18.61], [-1.47, 15.77, 6.92], [-1.5, 18.54, 6.91], [0.69, 17.13, 6.91], [2.28, 17.15, 7.74], [-0.76, 17.14, 8.93], [1.54, 18.48, 8.93], [1.51, 15.84, 8.93], [-0.0, 18.47, 9.97], [-1.5, 15.83, 11.02], [-1.54, 18.49, 11.02], [0.75, 17.13, 11.02], [2.29, 17.15, 12.07], [-0.75, 17.13, 13.13], [1.54, 18.48, 13.14], [1.5, 15.84, 13.13], [0.01, 18.45, 14.2], [-1.5, 15.83, 15.25], [-1.51, 18.46, 15.27], [0.77, 17.12, 15.27], [2.31, 17.14, 16.32], [-0.75, 17.14, 17.44], [1.55, 18.24, 17.61], [1.5, 15.76, 17.33], [-0.03, 18.38, 18.67], [1.95, 17.88, 31.48], [-0.33, 17.89, 31.49], [0.81, 0.07, 30.41], [0.81, 2.72, 30.41], [3.09, 1.4, 30.47], [3.1, 3.71, 29.47], [0.81, 18.87, 29.47], [1.96, 1.4, 28.16], [4.23, 1.4, 28.16], [-1.47, 18.98, 28.13], [0.81, 3.6, 28.13], [0.81, 18.87, 26.79], [3.1, 3.71, 26.79], [3.1, 1.4, 25.92], [0.81, 2.72, 25.82], [0.81, 0.07, 25.82], [-0.33, 17.89, 24.82], [1.95, 17.89, 24.82], [3.09, 0.07, 23.83], [3.08, 2.71, 23.88], [0.8, 1.39, 23.71], [0.79, 3.7, 22.88], [-1.46, 18.88, 22.84], [4.22, 1.38, 21.5], [1.92, 1.38, 21.46], [0.84, 18.96, 21.55], [3.06, 3.57, 21.63], [-1.51, 18.8, 20.0], [0.65, 3.78, 20.22], [0.82, 1.38, 19.25], [2.94, 3.02, 19.29], [3.11, 0.15, 19.36], [-0.33, 11.29, 31.48], [1.95, 11.29, 31.49], [0.81, 13.26, 30.41], [0.81, 15.92, 30.41], [-1.48, 14.59, 30.47], [-1.47, 16.9, 29.47], [3.1, 12.28, 29.47], [1.96, 14.59, 28.16], [-0.34, 14.59, 28.16], [0.81, 12.39, 28.13], [0.81, 16.79, 28.13], [3.1, 12.28, 26.79], [-1.47, 16.9, 26.79], [-1.47, 14.59, 25.92], [0.81, 15.91, 25.82], [0.81, 13.27, 25.82], [1.95, 11.29, 24.82], [-0.33, 11.29, 24.82], [-1.48, 13.27, 23.81], [-1.48, 15.92, 23.8], [0.8, 14.59, 23.7], [0.79, 16.89, 22.84], [0.81, 12.29, 22.83], [-0.36, 14.6, 21.49], [1.92, 14.58, 21.44], [3.11, 12.34, 21.51], [-1.51, 16.83, 21.5], [0.69, 12.09, 19.85], [0.73, 17.06, 19.96], [0.7, 14.64, 19.18], [-1.63, 15.88, 19.3], [-1.52, 13.38, 19.34], [1.95, 4.69, 31.48], [-0.33, 4.7, 31.49], [3.1, 6.67, 30.41], [3.1, 9.32, 30.41], [0.81, 7.99, 30.47], [0.81, 10.31, 29.47], [0.81, 5.68, 29.47], [-0.32, 7.99, 28.16], [1.94, 7.99, 28.16], [3.1, 5.79, 28.13], [3.1, 10.2, 28.13], [0.81, 5.68, 26.79], [0.81, 10.31, 26.79], [0.81, 7.99, 25.92], [3.09, 9.32, 25.82], [3.1, 6.67, 25.82], [-0.33, 4.69, 24.82], [1.95, 4.69, 24.82], [0.82, 6.69, 23.87], [0.83, 9.32, 23.81], [3.12, 8.0, 23.71], [3.13, 10.29, 22.83], [3.1, 5.69, 22.88], [1.99, 7.99, 21.49], [-0.31, 8.02, 21.46], [0.82, 5.82, 21.63], [0.88, 10.23, 21.52], [3.16, 5.6, 20.24], [2.99, 10.43, 19.82], [3.11, 7.85, 19.19], [0.84, 9.12, 19.35], [0.9, 6.4, 19.29]], "relaxed_positions_A": [[0.81, 19.73, 6.92], [3.07, 2.71, 6.91], [0.69, 1.3, 6.91], [2.28, 1.32, 7.74], [3.81, 1.3, 8.93], [1.54, 2.65, 8.93], [1.51, 0.01, 8.93], [-0.0, 2.64, 9.97], [3.07, 0.0, 11.02], [3.03, 2.66, 11.02], [0.75, 1.3, 11.02], [2.29, 1.32, 12.07], [3.81, 1.27, 13.14], [1.53, 2.65, 13.12], [-0.76, 19.77, 13.13], [0.0, 2.62, 14.17], [0.82, 19.7, 15.36], [3.03, 2.61, 15.21], [0.74, 1.25, 15.21], [2.26, 1.24, 16.26], [3.76, 1.38, 17.38], [1.49, 2.58, 17.25], [1.35, 0.0, 17.47], [0.01, 2.88, 18.4], [0.81, 3.9, 6.92], [0.78, 6.67, 6.91], [2.97, 5.26, 6.91], [-0.0, 5.28, 7.74], [1.52, 5.26, 8.93], [-0.75, 6.6, 8.93], [3.79, 3.96, 8.93], [2.28, 6.6, 9.97], [0.79, 3.96, 11.02], [0.75, 6.62, 11.02], [3.03, 5.25, 11.02], [0.0, 5.28, 12.07], [1.54, 5.26, 13.11], [-0.74, 6.63, 13.11], [3.79, 3.95, 13.12], [2.29, 6.61, 14.15], [0.79, 3.97, 15.18], [0.77, 6.66, 15.21], [3.06, 5.3, 15.2], [0.04, 5.34, 16.24], [1.59, 5.23, 17.28], [-0.66, 6.66, 17.37], [3.77, 4.03, 17.17], [1.91, 4.77, 19.09], [3.1, 7.86, 6.92], [3.07, 10.63, 6.91], [0.69, 9.22, 6.91], [2.28, 9.24, 7.74], [-0.76, 9.22, 8.93], [1.54, 10.56, 8.93], [1.51, 7.92, 8.93], [-0.0, 10.56, 9.97], [3.07, 7.92, 11.02], [3.03, 10.58, 11.02], [0.75, 9.21, 11.02], [2.29, 9.24, 12.07], [-0.75, 9.22, 13.12], [1.52, 10.57, 13.13], [1.49, 7.93, 13.12], [-0.02, 10.56, 14.17], [3.06, 7.93, 15.23], [3.03, 10.57, 15.24], [0.71, 9.24, 15.27], [2.26, 9.23, 16.26], [-0.85, 9.24, 17.43], [1.55, 10.59, 17.36], [1.5, 7.89, 17.33], [-0.09, 10.57, 18.62], [0.81, 11.82, 6.92], [0.78, 14.58, 6.91], [2.97, 13.18, 6.91], [-0.0, 13.19, 7.74], [1.52, 13.18, 8.93], [-0.75, 14.52, 8.93], [-0.78, 11.88, 8.93], [2.28, 14.51, 9.97], [0.79, 11.87, 11.02], [0.75, 14.54, 11.02], [3.03, 13.17, 11.02], [0.0, 13.19, 12.07], [1.53, 13.17, 13.12], [-0.76, 14.53, 13.12], [-0.8, 11.88, 13.13], [2.28, 14.52, 14.17], [0.76, 11.88, 15.23], [0.74, 14.51, 15.2], [2.97, 13.17, 15.26], [-0.05, 13.19, 16.24], [1.4, 13.17, 17.43], [-0.77, 14.57, 17.3], [-0.75, 11.9, 17.39], [2.16, 11.9, 18.66], [-1.47, 15.77, 6.92], [-1.5, 18.54, 6.91], [0.69, 17.13, 6.91], [2.28, 17.15, 7.74], [-0.76, 17.14, 8.93], [1.54, 18.48, 8.93], [1.51, 15.84, 8.93], [-0.0, 18.47, 9.97], [-1.5, 15.83, 11.02], [-1.54, 18.49, 11.02], [0.75, 17.13, 11.02], [2.29, 17.15, 12.07], [-0.75, 17.14, 13.14], [1.55, 18.49, 13.15], [1.5, 15.84, 13.13], [0.02, 18.46, 14.21], [-1.48, 15.83, 15.22], [-1.51, 18.45, 15.28], [0.79, 17.14, 15.28], [2.34, 17.11, 16.33], [-0.72, 17.12, 17.45], [1.6, 18.17, 17.67], [1.53, 15.71, 17.3], [-0.02, 18.39, 18.66], [1.95, 17.9, 31.55], [-0.34, 17.91, 31.56], [0.8, 0.09, 30.49], [0.8, 2.74, 30.48], [3.09, 1.41, 30.55], [3.09, 3.73, 29.54], [0.8, 18.89, 29.54], [1.96, 1.41, 28.23], [4.22, 1.41, 28.23], [-1.48, 19.0, 28.2], [0.8, 3.62, 28.2], [0.8, 18.89, 26.86], [3.09, 3.73, 26.86], [3.09, 1.41, 26.0], [0.8, 2.74, 25.9], [0.81, 0.09, 25.9], [-0.34, 17.9, 24.89], [1.95, 17.9, 24.89], [3.08, 0.08, 23.89], [3.07, 2.73, 23.94], [0.79, 1.41, 23.78], [0.8, 3.71, 22.93], [-1.46, 18.9, 22.91], [4.23, 1.4, 21.55], [1.93, 1.4, 21.53], [0.84, 18.97, 21.6], [3.09, 3.59, 21.69], [-1.5, 18.82, 20.05], [0.69, 3.78, 20.28], [0.86, 1.41, 19.29], [2.97, 3.03, 19.35], [3.15, 0.13, 19.36], [-0.34, 11.3, 31.55], [1.95, 11.31, 31.56], [0.8, 13.28, 30.49], [0.8, 15.93, 30.48], [-1.48, 14.61, 30.55], [-1.48, 16.92, 29.54], [3.09, 12.29, 29.54], [1.96, 14.61, 28.23], [-0.35, 14.61, 28.23], [0.8, 12.4, 28.2], [0.8, 16.81, 28.2], [3.09, 12.29, 26.86], [-1.48, 16.92, 26.86], [-1.48, 14.61, 26.0], [0.8, 15.93, 25.9], [0.81, 13.28, 25.9], [1.95, 11.31, 24.89], [-0.34, 11.31, 24.89], [-1.49, 13.28, 23.86], [-1.49, 15.94, 23.86], [0.8, 14.61, 23.76], [0.78, 16.91, 22.91], [0.8, 12.31, 22.9], [-0.38, 14.62, 21.54], [1.91, 14.61, 21.5], [3.1, 12.37, 21.56], [-1.52, 16.86, 21.55], [0.68, 12.1, 19.91], [0.72, 17.09, 19.97], [0.7, 14.66, 19.21], [-1.63, 15.91, 19.33], [-1.53, 13.4, 19.35], [1.95, 4.71, 31.55], [-0.34, 4.71, 31.56], [3.09, 6.68, 30.49], [3.09, 9.34, 30.48], [0.8, 8.01, 30.55], [0.8, 10.32, 29.54], [0.8, 5.69, 29.54], [-0.33, 8.01, 28.23], [1.93, 8.01, 28.23], [3.09, 5.81, 28.2], [3.09, 10.21, 28.2], [0.8, 5.7, 26.86], [0.8, 10.32, 26.86], [0.8, 8.01, 26.0], [3.09, 9.33, 25.9], [3.09, 6.69, 25.9], [-0.34, 4.71, 24.89], [1.95, 4.71, 24.89], [0.82, 6.69, 23.94], [0.82, 9.34, 23.87], [3.11, 8.02, 23.77], [3.12, 10.31, 22.91], [3.08, 5.71, 22.95], [1.98, 8.0, 21.54], [-0.31, 8.03, 21.53], [0.79, 5.84, 21.69], [0.88, 10.25, 21.57], [3.17, 5.61, 20.31], [2.98, 10.46, 19.87], [3.1, 7.86, 19.23], [0.84, 9.15, 19.37], [0.88, 6.43, 19.35]], "largest_force_eV_per_A": 0.075}, "notes_on_the_results": {"warnings": ["The joined cell has rearranged, moving an atom of N in Ni₃N by 2.6 Å, and another search could end elsewhere.", "The crystals have begun to react or mix, and the values include that. These atoms have lost at least half of their shortest bonds to their own crystal, and are bonded to the other: 4 Ni of Ni₃N (from N to Si) and 1 N of Ni₃N (from Ni to V)."]}, "run_times": ["structure search with the learned potential PET-MAD and D3 (216 atoms): 502 s on 16 vCPUs (AMD EPYC).", "r²SCAN+rVV10 relaxation of a slab in our DFT code, 7 runs (96 to 216 atoms): 116 to 2,029 s each on 16 vCPUs (Intel Xeon).", "r²SCAN+rVV10 single point of a slab in our DFT code, 3 runs (216 atoms): 255 to 295 s each on 60 vCPUs (AMD EPYC, Intel Xeon).", "r²SCAN+rVV10 single point of a slab in our DFT code, 4 runs (96 to 120 atoms): 221 to 319 s each on 16 vCPUs (Intel Xeon)."]}